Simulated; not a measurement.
{"material": "amorphous SiO₂/largely crystalline HfO₂ with an oxide layer of 75% Ta and 25% Ga", "family": "dipole layers between amorphous silica and largely crystalline hafnia", "design": {"dopant": "Ga", "codopant": "Ta", "share": 75}, "added_cations_1e14_per_cm2": {"Ga": 1.81, "Ta": 5.44}, "method": "Learned potentials made this structure. NEP89 quenched the two films, and PET-MAD relaxed them, and then, with every mass set to 25 u, melted the middle of the stack at 5000 K, held it at 3200 K for 4.5 ps, cooled it to 1400 K in 9 ps and then to 100 K, and relaxed it. r²SCAN at 500 eV (PAW, Γ point, dipole correction) then relaxed it for up to 12 steps, towards 0.12 eV/Å. Atoms tagged 0 stayed where the potentials put them, and those tagged 2 moved as one body. The undoped stacks' and crystalline oxides' values were calculated beforehand in the DFT code, with the same PAW files. A threshold shift is the vacuum step of a blank, which is the same stack with a layer of HfO₂, less this stack's.", "check_against_measurements": "This method missed its check: for six elements, differences between mean shifts were 0.32 V off, where 0.25 was allowed and predicting no change gives 0.44. That supports a large change's direction, and not its size. The other quantities are unchecked. No measured shift was compared for Ga.", "limits": "There is no silicon channel, gate metal or fixed charge, and the layer was put at the interface by hand. The potentials have no explicit long-range electrostatics. PET-MAD's energies favour large dipoles more than r²SCAN's do, so it probably exaggerates differences between layers. The slab's free faces can set its gap. The melt's height is fixed by an assumed volume for each oxide, which the added thickness mostly repeats.", "note": "This is one small glass. Its step scatters from glass to glass by 0.6 to 1.2 V, depending on the layer, so only the mean of many is a prediction. A state's shares are as the DFT code divides it among the atoms, and another division would give other shares.", "zero_of_the_shifts": "The blank only adds HfO₂ to HfO₂, which should shift nothing, yet its vacuum step lies 0.26 ± 0.05 V from that of the stack with no layer, for an unknown cause. So the zero of these shifts is unsure by about that much, and those from the blank were mostly more negative than the measured ones. This layer's mean shift is negative from the blank and positive from the stack with no layer, so the calculation doesn't show which way it moves a threshold.", "threshold_shift_of_all_cells_V": {"mean": -0.124, "standard_error": 0.075, "cells": 127, "mean_from_the_stack_with_no_layer": 0.145}, "r2SCAN": {"vacuum_step_hafnia_less_silica_eV": -1.154, "slab_gap_eV": 3.652, "highest_filled_state_shares": {"O": 0.92, "Si": 0.08, "Hf": 0.0, "Ta": 0.0, "Ga": 0.0}, "lowest_empty_state_shares": {"O": 0.34, "Si": 0.01, "Hf": 0.05, "Ta": 0.59, "Ga": 0.01}, "threshold_shift_V": -0.235, "largest_force_left_eV_per_angstrom": 0.134, "dopants": {"Ga": {"effective_coordination_number": 4.66, "oxygen_bond_angstrom": 1.917, "share_of_its_oxygens_on_Si": 0.0, "share_of_its_oxygens_on_Hf": 1.0}, "Ta": {"effective_coordination_number": 5.22, "oxygen_bond_angstrom": 1.937, "share_of_its_oxygens_on_Si": 0.3, "share_of_its_oxygens_on_Hf": 0.59}}, "Si_O_Si_bridges": 41, "oxygens_on_one_Si": 13, "O_O_bonds": 0}, "structure_from_the_learned_potentials": {"cell_angstrom": [10.5, 10.5, 29.0], "elements": "O O O Si O O Si Si O O O O O O Si O O Si Si O O O Si O O Si Si Si Si O O O Si Si O O O O O O O O O Si O Si O O O O O O Si Si Si O Si O Si O Si O O Si O Si Si O O O O O O O Hf O O O Hf O O O Hf O O O O Hf Hf Hf O Hf Hf Hf O Hf Hf O Hf O Hf Hf O O O Hf Hf O O O O O Hf O O O Hf O O O Hf Hf O Hf O Hf Hf O O O O O O O O O Hf O O O O O O O O O Ta O O O O Ta Ga O Ga Ta Ta O O Ta O O O Ta O O O O O O", "tags": "00101011101100111000011000001111010101111000110011001100011111110000110021212221121112122211212111211121221221111212221222212111111222112222121211111111111111111111111111", "positions_angstrom": [[1.993, 1.491, 8.634], [4.124, 2.274, 7.237], [2.093, 0.143, 11.132], [9.264, 4.665, 5.713], [8.163, 0.424, 10.34], [5.684, 2.677, 5.206], [4.576, 9.857, 9.282], [3.479, 3.958, 10.952], [8.715, 3.178, 9.508], [8.797, 4.752, 7.268], [7.425, 8.331, 11.782], [0.823, 5.803, 9.491], [2.145, 7.383, 7.698], [10.11, 0.345, 8.39], [6.32, 5.034, 10.529], [9.245, 8.827, 13.384], [3.442, 3.705, 9.366], [0.971, 0.713, 7.627], [4.201, 2.12, 5.632], [4.209, 0.537, 5.27], [8.827, 8.846, 5.723], [8.881, 2.522, 12.341], [8.609, 0.167, 8.921], [0.707, 1.694, 6.344], [6.186, 9.282, 5.702], [2.077, 8.446, 6.465], [9.853, 7.606, 6.033], [4.667, 9.713, 6.09], [8.358, 2.299, 13.853], [1.954, 8.315, 12.064], [5.967, 6.59, 10.518], [6.636, 4.621, 8.962], [0.854, 7.152, 8.662], [9.202, 4.371, 16.182], [7.365, 2.613, 7.337], [5.033, 4.316, 11.24], [4.688, 10.034, 7.679], [3.346, 8.884, 9.715], [0.138, 6.557, 11.989], [0.839, 8.445, 9.721], [3.04, 2.562, 11.63], [10.065, 7.369, 7.659], [2.804, 2.816, 5.059], [7.881, 3.848, 8.254], [4.341, 0.814, 9.985], [8.89, 3.576, 11.105], [1.689, 9.894, 7.069], [1.978, 3.761, 7.336], [10.404, 4.118, 11.204], [4.924, 8.193, 12.429], [3.549, 8.567, 5.789], [7.71, 10.076, 7.726], [3.452, 1.028, 11.35], [0.826, 5.418, 11.082], [2.926, 2.761, 8.204], [8.186, 3.61, 5.04], [1.425, 3.113, 5.95], [5.83, 9.101, 9.934], [7.629, 8.736, 13.316], [9.412, 1.414, 17.106], [5.95, 8.062, 11.175], [9.007, 3.329, 14.955], [8.723, 0.877, 14.56], [2.043, 9.076, 10.647], [9.304, 6.249, 5.296], [7.235, 2.443, 5.714], [7.643, 9.903, 6.115], [7.726, 0.898, 5.424], [7.67, 4.642, 11.362], [2.39, 5.068, 11.443], [0.268, 4.088, 5.38], [0.856, 7.983, 5.481], [8.34, 4.806, 23.908], [1.12, 8.216, 16.901], [1.795, 3.053, 23.532], [8.551, 9.028, 16.272], [8.337, 1.307, 23.903], [0.324, 10.054, 22.146], [9.71, 8.303, 22.433], [9.639, 6.734, 18.365], [4.438, 6.608, 18.461], [0.322, 3.055, 22.144], [4.957, 8.004, 14.432], [1.081, 2.986, 18.422], [5.516, 4.631, 16.519], [3.047, 10.061, 21.948], [4.182, 8.27, 20.368], [1.796, 10.054, 23.534], [1.796, 6.553, 23.527], [7.047, 6.554, 23.535], [0.559, 6.803, 14.609], [2.758, 3.002, 19.823], [4.462, 8.306, 22.43], [3.058, 9.95, 19.875], [3.09, 8.306, 23.9], [0.244, 4.869, 18.625], [8.092, 6.612, 19.791], [9.342, 8.279, 20.369], [7.043, 3.053, 23.532], [4.845, 5.935, 14.1], [8.051, 3.105, 19.783], [2.311, 9.558, 15.818], [0.647, 1.305, 23.96], [4.214, 1.258, 20.285], [3.09, 4.803, 23.898], [9.71, 1.304, 22.432], [7.577, 7.27, 16.36], [5.899, 8.308, 23.96], [5.572, 3.053, 22.142], [4.138, 2.975, 18.382], [9.018, 3.93, 17.788], [1.763, 8.326, 19.624], [5.572, 1.323, 18.651], [3.049, 6.556, 21.944], [4.411, 0.659, 12.6], [5.574, 6.556, 22.145], [4.457, 1.303, 22.432], [0.649, 4.807, 23.958], [6.262, 1.011, 16.048], [8.298, 10.054, 21.949], [7.045, 10.054, 23.532], [9.708, 4.804, 22.433], [8.34, 8.304, 23.906], [5.529, 4.768, 18.592], [0.649, 8.301, 23.958], [2.951, 6.513, 19.824], [8.206, 10.076, 19.822], [1.831, 6.092, 18.048], [2.774, 4.924, 15.685], [7.234, 0.089, 18.096], [9.453, 4.778, 20.244], [8.297, 6.554, 21.95], [0.324, 6.554, 22.138], [5.898, 4.804, 23.957], [5.727, 8.078, 16.485], [7.053, 7.556, 14.324], [4.461, 4.804, 22.428], [5.896, 1.304, 23.958], [3.043, 3.05, 21.945], [3.089, 1.306, 23.908], [1.699, 4.791, 20.113], [8.294, 3.058, 21.948], [9.486, 1.499, 20.019], [5.576, 10.055, 22.139], [9.954, 9.921, 18.637], [7.012, 6.279, 18.066], [5.356, 1.003, 14.228], [1.714, 1.029, 19.84], [6.62, 9.917, 13.852], [6.924, 4.842, 20.11], [4.432, 9.95, 18.342], [8.073, 0.333, 16.285], [5.374, 8.253, 18.386], [6.733, 2.278, 13.725], [0.207, 8.242, 18.629], [4.448, 4.438, 15.094], [1.653, 6.433, 16.138], [3.089, 7.605, 15.422], [4.136, 9.98, 14.985], [0.443, 8.039, 13.228], [4.196, 4.761, 20.259], [1.654, 0.409, 17.191], [1.177, 9.504, 14.294], [0.372, 1.165, 18.344], [8.326, 5.609, 15.716], [0.247, 4.953, 16.415], [6.912, 1.308, 20.199], [6.922, 8.402, 19.508], [4.301, 2.577, 14.621], [6.657, 3.001, 18.335]]}, "structure_after_r2SCAN": {"cell_angstrom": [10.5, 10.5, 29.0], "elements": "O O O Si O O Si Si O O O O O O Si O O Si Si O O O Si O O Si Si Si Si O O O Si Si O O O O O O O O O Si O Si O O O O O O Si Si Si O Si O Si O Si O O Si O Si Si O O O O O O O Hf O O O Hf O O O Hf O O O O Hf Hf Hf O Hf Hf Hf O Hf Hf O Hf O Hf Hf O O O Hf Hf O O O O O Hf O O O Hf O O O Hf Hf O Hf O Hf Hf O O O O O O O O O Hf O O O O O O O O O Ta O O O O Ta Ga O Ga Ta Ta O O Ta O O O Ta O O O O O O", "tags": "00101011101100111000011000001111010101111000110011001100011111110000110021212221121112122211212111211121221221111212221222212111111222112222121211111111111111111111111111", "positions_angstrom": [[1.993, 1.491, 8.634], [4.124, 2.274, 7.237], [2.238, 0.041, 11.202], [9.264, 4.665, 5.713], [8.159, 0.378, 10.342], [5.684, 2.677, 5.206], [4.658, 9.799, 9.27], [3.555, 3.848, 10.981], [8.77, 3.146, 9.442], [8.797, 4.752, 7.268], [7.649, 8.188, 11.616], [0.878, 5.777, 9.46], [2.145, 7.383, 7.698], [10.11, 0.345, 8.39], [6.382, 4.946, 10.542], [9.546, 8.643, 13.232], [3.476, 3.633, 9.398], [0.971, 0.713, 7.627], [4.201, 2.12, 5.632], [4.209, 0.537, 5.27], [8.827, 8.846, 5.723], [8.963, 2.344, 12.196], [8.614, 0.149, 8.923], [0.707, 1.694, 6.344], [6.186, 9.282, 5.702], [2.077, 8.446, 6.465], [9.853, 7.606, 6.033], [4.667, 9.713, 6.09], [8.55, 2.036, 13.721], [2.174, 8.149, 12.008], [6.074, 6.501, 10.445], [6.624, 4.543, 8.972], [0.854, 7.152, 8.662], [9.664, 3.972, 16.003], [7.365, 2.613, 7.337], [5.1, 4.241, 11.263], [4.688, 10.034, 7.679], [3.428, 8.821, 9.677], [0.248, 6.455, 11.945], [0.896, 8.426, 9.744], [3.232, 2.444, 11.711], [10.065, 7.369, 7.659], [2.804, 2.816, 5.059], [7.881, 3.848, 8.254], [4.441, 0.741, 9.995], [8.96, 3.475, 11.042], [1.689, 9.894, 7.069], [1.978, 3.761, 7.336], [10.471, 4.021, 11.145], [5.163, 8.019, 12.39], [3.549, 8.567, 5.789], [7.71, 10.076, 7.726], [3.623, 0.902, 11.405], [0.9, 5.316, 11.03], [2.926, 2.761, 8.204], [8.186, 3.61, 5.04], [1.425, 3.113, 5.95], [5.922, 9.019, 9.88], [7.944, 8.475, 13.162], [10.037, 0.865, 16.858], [6.13, 7.967, 11.094], [9.354, 2.964, 14.794], [8.958, 0.582, 14.326], [2.152, 9.002, 10.636], [9.304, 6.249, 5.296], [7.235, 2.443, 5.714], [7.643, 9.903, 6.115], [7.726, 0.898, 5.424], [7.738, 4.532, 11.351], [2.442, 4.938, 11.438], [0.268, 4.088, 5.38], [0.856, 7.983, 5.481], [8.838, 4.313, 23.67], [1.529, 7.706, 16.778], [2.294, 2.56, 23.294], [9.009, 8.627, 16.033], [8.836, 0.814, 23.666], [0.823, 9.561, 21.909], [10.209, 7.81, 22.196], [10.164, 6.204, 18.192], [4.915, 6.112, 18.243], [0.821, 2.562, 21.907], [5.34, 7.626, 14.342], [1.614, 2.474, 18.168], [6.021, 4.212, 16.28], [3.546, 9.568, 21.711], [4.677, 7.83, 20.094], [2.295, 9.561, 23.296], [2.295, 6.06, 23.29], [7.546, 6.06, 23.298], [0.964, 6.471, 14.474], [3.272, 2.53, 19.603], [4.961, 7.813, 22.193], [3.483, 9.536, 19.575], [3.589, 7.813, 23.662], [0.758, 4.355, 18.418], [8.597, 6.091, 19.56], [9.837, 7.763, 20.142], [7.542, 2.56, 23.295], [5.307, 5.582, 13.922], [8.511, 2.639, 19.565], [2.727, 9.103, 15.829], [1.146, 0.812, 23.722], [4.699, 0.778, 20.014], [3.589, 4.31, 23.661], [10.209, 0.811, 22.195], [8.006, 6.887, 16.144], [6.398, 7.815, 23.723], [6.071, 2.56, 21.905], [4.637, 2.513, 18.132], [9.506, 3.461, 17.578], [2.245, 7.821, 19.468], [6.066, 0.856, 18.352], [3.547, 6.062, 21.707], [4.636, 0.436, 12.577], [6.073, 6.063, 21.908], [4.956, 0.81, 22.195], [1.148, 4.314, 23.72], [6.657, 0.635, 16.004], [8.797, 9.561, 21.712], [7.544, 9.561, 23.295], [10.207, 4.311, 22.195], [8.839, 7.811, 23.668], [6.014, 4.291, 18.361], [1.148, 7.808, 23.721], [3.428, 6.034, 19.603], [8.654, 9.562, 19.609], [2.33, 5.583, 17.841], [3.325, 4.567, 15.468], [7.771, -0.374, 17.874], [9.944, 4.271, 20.022], [8.795, 6.061, 21.712], [0.823, 6.06, 21.901], [6.397, 4.311, 23.72], [6.152, 7.64, 16.336], [7.459, 7.215, 14.12], [4.96, 4.311, 22.191], [6.395, 0.81, 23.721], [3.542, 2.557, 21.708], [3.588, 0.813, 23.671], [2.18, 4.3, 19.914], [8.793, 2.565, 21.711], [9.999, 1.041, 19.798], [6.075, 9.562, 21.902], [10.418, 9.43, 18.491], [7.501, 5.828, 17.853], [5.616, 0.638, 14.229], [2.152, 0.653, 19.851], [6.925, 9.6, 13.784], [7.403, 4.357, 19.891], [4.95, 9.481, 18.117], [8.546, -0.062, 16.09], [5.814, 7.777, 18.272], [6.917, 2.104, 13.762], [0.667, 7.745, 18.514], [4.969, 4.011, 14.854], [2.087, 5.966, 15.948], [3.496, 7.228, 15.279], [4.506, 9.624, 14.959], [0.737, 7.839, 13.222], [4.685, 4.267, 20.026], [2.334, -0.316, 17.53], [1.486, 9.233, 14.39], [0.849, 0.681, 18.321], [8.872, 5.275, 15.557], [0.746, 4.459, 16.186], [7.412, 0.827, 19.947], [7.419, 7.922, 19.307], [4.511, 2.113, 14.688], [7.16, 2.546, 18.097]]}, "run_times": ["melt and quench of 2 cells with the learned potential PET-MAD, 64 runs (170 atoms): 2,412 to 5,219 s each on 4 vCPUs (AMD EPYC, Intel Xeon).", "r²SCAN relaxation, 128 runs (170 atoms): 120 to 754 s each on 16 vCPUs (AMD EPYC, Intel Xeon).", "HSE06 single point, 4 runs (170 atoms): 473 to 785 s each on 16 vCPUs (AMD EPYC, Intel Xeon)."]}